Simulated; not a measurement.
{"formula": "Sc2C", "space_group": "P-3m1", "property": "optical response and colour of a metal", "method": {"name": "r²SCAN", "program": "dft", "known_error": "In our tests on 21 metals, its reflectance near 633 nm missed the measured one by 4 percentage points in the median, but by 19 to 28 in copper, TiN and AuAl₂, and in an earlier test by 38 in VN."}, "notes": ["The spectrum is that of independent particles, without local fields or spin–orbit coupling. The free electrons' damping isn't calculated, but taken as 0.1 eV. The transitions between bands are smeared by 0.1 eV, and their lifetimes, which would smooth peaks and dips, are left out.", "A reflectance is a flat surface's at normal incidence, and the colour is that of its mirror reflection in daylight. They and ε are means over polarisations. The film is free-standing and has that mean ε, and the sunlight is AM1.5G. The sphere is far smaller than the wavelength, and a value for a range is a mean over photon energy.", "These are the figures of the magnetic order that is given, and can change much with that order. The plasma energy and colour can be far off if the moments are false.", "The lowest plasmon is taken as the first energy at which ε₁ rises through zero with an ε₂ under 2, or under 5 if that zero is sharp. The strongest peak of energy loss can lie far higher. Over 8 eV ε₁ often grazes zero, so the plasmon can be many eV wide, and another zero could have counted. Its energy hasn't been tested against measurement.", "The remaining notes are on the crystal's structure and ground state.", "A real form can lie above another if it is made at high pressure or temperature. DFT can also misrank two forms, as r²SCAN puts rutile above anatase, and hcp Co above bcc."], "caution": "The crystal's structure or ground state is in some doubt; see the notes after the results.", "structure": {"cell": {"a": 3.338, "c": 5.611}, "sites": [["Sc", "2d", "1/3", "2/3", 0.2185], ["C", "1a", 0, 0, 0]], "relaxed_in": "r²SCAN", "starting_structure": "a calculated one from the Materials Project"}, "values": {"unscreened_plasma_energy_of_free_electrons_eV": 1.7, "least_unscreened_plasma_energy_over_polarisations_eV": 1.37, "polarisation_of_plasmon_and_onset": "across c", "lowest_plasmon_eV": 12.55, "interband_onset_eV": null, "reflectance_percent": {"450 nm": 29, "550 nm": 32, "633 nm": 36, "650 nm": 37}, "permittivity_at_633_nm": {"ε1": 4.4, "ε2": 8.4}, "interband_ε2": {"0.5 eV": 27, "0.75 eV": 18, "1 eV": 16, "1.25 eV": 11, "1.5 eV": 11, "2 eV": 8.3, "3 eV": 7.1, "5 eV": 5.8}, "colour_CIELAB": {"L*": 64, "a*": 2, "b*": 5, "C*": 5}, "sunlight_absorbed_by_an_opaque_piece_percent": 62, "daylight_through_a_10_nm_film_percent": 47, "width_of_hyperbolic_range_eV": 0.0, "absorption_of_a_small_sphere_in_water_um2_per_um3": {"400 to 700 nm": 17, "700 to 1350 nm": 8.7}, "mean_interband_ε2_from_800_to_2500_nm": 15}, "ground_state": {"method": "r²SCAN", "program": "dft", "energy_above_hull_meV_per_atom": 25, "magnetic_order": "antiferromagnetic"}, "notes_on_the_results": {"notes": ["The free electrons' plasma energy is 1.70 eV (1.8 across c and 1.4 along c). The plasmon is given for light polarised across c, where the crystal conducts best. That polarisation's ε₁ first rises through zero at 0.63 eV, but with an ε₂ of 21 that is too damped to count as a plasmon. The lowest zero that is sharp, or has little loss, is the plasmon at 12.55 eV.", "Up to 8 eV, the mean ε₂ of the transitions between bands has local peaks of 10 at 3.9 eV and 7.0 at 6.6 eV. For light polarised across c, the ε₂ of the transitions between bands is already over 1 at 0.3 eV, the lowest energy that is looked at, so no onset is given. A clear window, in which it stays under 1 just above the plasmon, is looked for only where the plasmon lies under 5 eV.", "At 633 nm, depending on the polarisation, it reflects 38% across c and 34% along c, a contrast of 4 points.", "Between 0.5 and 5 eV, a small sphere of it in water absorbs with its most prominent peak at 4.97 eV, where its cross-section for each volume is 72 μm² per μm³ and ε is −0.67 + 6.0i for the polarisation that absorbs most. The sphere's plasmon needs ε₁ near −3.5 and a small ε₂.", "From 6.23 eV to 6.61 eV, ε₁ is negative for one polarisation and positive for another, and that is the widest of several such stretches. But to count as hyperbolic it has to be larger in size than ε₂ in both, and no such range is 0.05 eV wide. Within that stretch it comes nearest at 6.40 eV, where ε is 1.9 + 5.8i across c and −3.0 + 7.4i along c.", "The remaining notes are on the crystal's structure and ground state.", "The crystal lies 25 meV per atom above another structure of this formula, one built by analogy with a form of Lu₂C, in space group R-3m.", "Only some starts reach its moments, and DFT often gives such a metal moments that the real one lacks, so this one's may not be real."]}, "run_times": {"this_property": ["r²SCAN single point with independent-particle optics (6 atoms, 972 k-points, 53 empty bands, spin-polarised): 5.9 min on 4 vCPUs (AMD EPYC)."]}}